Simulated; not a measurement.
{"formula": "In7IrTaO8", "space_group": "F-43m", "property": "band gap", "method": {"name": "HSE06, without phonons or spin–orbit coupling", "program": "dft", "known_error": "In our tests HSE06 left no gap in two magnets that are measured to have one of about 1 eV or more."}, "notes": ["The calculation keeps the crystal's symmetry, so it could miss a gap that needs orbitals or charges to order, or atoms to pair.", "The remaining notes are on the crystal's structure and ground state.", "Without a U, r²SCAN can turn an insulating oxide or halide with moments into a metal.", "r²SCAN can give a metal moments that are too large, or that the real one lacks, and can choose the wrong order."], "caution": "Some of these results are doubtful; see the notes after them.", "structure": {"cell": {"a": 10.354}, "sites": [["In", "4a", 0, 0, 0], ["In", "24g", 0.5022, 0.25, 0.25], ["Ir", "4c", 0.25, 0.25, 0.25], ["Ta", "4b", 0.5, 0.5, 0.5], ["O", "16e", 0.603, 0.603, 0.603], ["O", "16e", 0.8713, 0.8713, 0.8713]], "relaxed_in": "r²SCAN", "starting_structure": "a calculated one from the Open Quantum Materials Database"}, "values": {"sizes_of_the_largest_moments_within_atomic_spheres_μB": {"In": 0.15}}, "ground_state": {"method": "r²SCAN", "program": "dft", "energy_above_hull_meV_per_atom": 58, "band_gap_eV": 0.0, "band_gap_with_spin_orbit_eV": 0.0, "magnetic_order": "ferromagnetic", "kind_of_order_is_decided_in_this_method": false}, "notes_on_the_results": {"notes": ["It isn't counted as a half-metal in HSE06: the majority spin has a gap of 1.08 eV, but the Fermi level lies at or beyond its lower edge.", "HSE06's run for the gap ends with other moments than the ground state's: the net moment per formula unit goes from 0.65 to 0.97 μB.", "The remaining notes are on the crystal's structure and ground state.", "The magnetic order is undecided, since the lowest states are too close to rank with confidence.", "The ground state's Fermi level lies about 1.1 eV above a gap of about 0.8 eV, with 1 electron between them for every 17 atoms."]}, "run_times": {"this_property": ["HSE06 single point with band energies (17 atoms, 4×4×4 k-mesh, bands at 1 k-point, spin-polarised): 5.7 min on 16 vCPUs (AMD EPYC).", "PBEsol+U single point (17 atoms, 2×2×2 k-mesh, spin-polarised): 9 s on 4 vCPUs (AMD EPYC).", "HSE06 single point (17 atoms, 4×4×4 k-mesh, spin-polarised): 6.0 min on 16 vCPUs (AMD EPYC).", "Together these used 3.1 vCPU-hours."]}}